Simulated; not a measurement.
{"compound": "Y(C12H22NO2)3", "formula": "C36H66N3O6Y", "g_per_mol": 725.8, "ligands_with_charges_guessed_from_their_bond_lengths": {"C12H22NO2": "CCC(C=C([O-])C(C)(C)C)=NCCOC, bound 2 by 1 N and 1 O, 1 by 1 N and 2 O in the start"}, "crystal": "This packing is hypothetical. The start is the measured structure of Er(C12H22NO2)3 (at 153 K, Nikki L. Edleman et al., 2002, doi:10.1021/ic020299h; COD 4318577), with its Er replaced by Y. A real crystal of the compound, if there is one, may pack or join in another way, which would probably make it less volatile. As it's used here, it's in P2_1/c and is made of molecules, with 4 C36H66N3O6Y in a primitive cell.", "method": "Plane-wave PAW DFT in VASP 6.6.1, at 520 eV, without spin–orbit coupling. rev-vdW-DF2 relaxed the crystal, with its cell and in its starting symmetry unless a mode at Γ proved clearly unstable, and the free molecule. r²SCAN-D4, r²SCAN+rVV10 and, in all but the dearest crystals, PBE0-D4 are single points on those structures. The compound is taken to stay this crystal and to evaporate whole: melting, other crystal forms, the loss of a ligand and decomposition weren't calculated, so a value doesn't show that it can be sublimed. Each molecule is in a cube that keeps it over 9 Å from its images, with a dipole correction. The crystal's k-mesh is 2×1×1 for its energies, in a primitive cell of 9.8×19.3×20.8 Å, and repeats over at least 10.5 Å for its relaxation. PBE0's exact exchange is cut off at 7 Å in both phases. No larger or smaller molecule was tried in the vapour. Its vibrations weren't calculated, so it has no vapour pressure, and the crystal's stability is untested.", "known_errors": ["In a check against measurements, rev-vdW-DF2 met our marks for enthalpies and temperatures, but missed our mark for changes between like compounds. They're mostly halides, carbonyls, cyclopentadienyls and β-diketonates, with no amide or alkoxide. Some vibrations, single points and gases' shapes were redone after its first scores.", "On 69 measured crystals the enthalpy's mean error was 13% in rev-vdW-DF2, 13% in r²SCAN-D4, 19% in r²SCAN+rVV10 and 11% in PBE0-D4, with biases of +8%, +3%, +17% and +3%. Part of that is the measurements', as two of one compound differ by 13% on average, in the 39 that have several. In rev-vdW-DF2 the change between 92 like pairs was off by 14 kJ/mol (81% of its mean size), with the right sign in 40 of the 53 changes of 10 kJ/mol or more.", "On 29, the kelvins at which a measured pressure is reached were off by 8%, 12%, 8% and 12%, in that order of methods, and the pressures by a mean 1.0, 1.6, 1.0 and 1.7 powers of ten. For the 16 metal-organics, hypothetical packings included, log10 of the calculated pressure over the measured one averaged +1.2, +1.9, +0.1 and +2.4, and 9 M(acac)3's entropies of sublimation were 12 to 20% too high, which r²SCAN+rVV10's high enthalpies offset.", "Hypothetical packings were off by 24% in 25 enthalpies and 15% in 6 temperatures, in rev-vdW-DF2. The worst temperature, ZrBr4's, was off by -44%.", "A second DFT program, our DFT code, repeated 44 early crystals' static energies on the same structures. It differed by a mean 1.5% in r²SCAN+rVV10, but was always lower in rev-vdW-DF2: by 4 to 7% for compounds with carbon, and by up to 18% for halides.", "In small crystals, 680 eV (six tested) or finer grids (five) moved the static energies by 0.6% at most. Another 3 Å on the least vacuum and the mesh's least repeat (eleven) moved them by up to 0.3%, or 2% in SbI3. A larger cell for the vibrations moved six crystals' entropies by up to 1.6%, and their lowest optical modes by up to 7%, but in 39 whose first cell had forces of over 0.04 eV/Å it moved the entropy by up to 6%, and in 17 of those a low mode by 10 to 58%. ", "For a random 30 early molecules of over 35 atoms, a longer search of the gas's shapes, from another seed, gained at most 0.6 kJ/mol (0.3% of the static energy). "], "spin": {"net_unpaired_electrons": "0", "about": "No other spin of the crystal's own molecule was calculated."}, "sublimation": [{"change": "Y(C12H22NO2)3, crystal → Y(C12H22NO2)3, gas", "static_energy_kJ_per_mol": {"rev-vdW-DF2": 191.6, "r²SCAN-D4": 167.3, "r²SCAN+rVV10": 200.4, "PBE0-D4": 153.6, "range": "46.8 kJ/mol, 26% of their mean size"}, "enthalpy_at_298_K_kJ_per_mol_guessed_as_2RT_less": {"rev-vdW-DF2": 186.7, "r²SCAN-D4": 162.4, "r²SCAN+rVV10": 195.5, "PBE0-D4": 148.6, "range": "46.9 kJ/mol, 27% of their mean size"}}], "parts_of_the_first_static_energy_kJ_per_mol": {"parting_the_rigid_molecules_in_rev-vdW-DF2": 205.3, "their_relaxing_in_the_gas_in_rev-vdW-DF2": -13.7, "the_D4_term_of_r²SCAN-D4": 122.7, "the_D4_term_of_PBE0-D4": 190.7}, "in_rev-vdW-DF2": {"mean_bonds_Å": {"relaxed_crystal": {"Y–O": 2.285, "Y–N": 2.491}, "gas": {"Y–O": 2.291, "Y–N": 2.481}}, "crystal": {"density_g_per_cm3": 1.228, "short_contacts_between_molecules_Å": {"O···H": 2.37, "H···H": 2.15, "C···H": 2.74}, "space_group": "P2_1/c", "hall_symbol": "-P 2ybc", "cell_Å_and_degrees": [20.838, 9.786, 19.268, 90.0, 91.804, 90.0], "fractional_sites": "Y 0.7441 0.9807 0.9584; O 0.9153 0.1358 0.1048; O 0.8355 0.9801 0.7110; O 0.8080 0.8201 0.9199; O 0.7123 0.1840 0.9951; O 0.6703 0.8712 0.8937; O 0.7858 0.8895 0.0720; N 0.8586 0.0762 0.9671; N 0.7393 0.1204 0.8527; N 0.6577 0.9191 0.0366; C 0.9158 0.8915 0.9114; C 0.7047 0.3375 0.9003; C 0.5736 0.8538 0.9542; C 0.9114 0.0259 0.9414; C 0.7219 0.2491 0.8445; C 0.5970 0.8885 0.0223; C 0.8666 0.7973 0.9023; C 0.6986 0.3039 0.9697; C 0.6098 0.8422 0.8952; C 0.9114 0.1006 0.1760; C 0.9019 0.9773 0.6963; C 0.8435 0.8095 0.0793; C 0.9718 0.2001 0.8722; C 0.6426 0.3006 0.7471; C 0.5381 0.7346 0.1051; C 0.8627 0.5474 0.9251; C 0.9452 0.6333 0.8442; C 0.8283 0.6411 0.8087; C 0.6608 0.5496 0.9912; C 0.7213 0.4198 0.0837; C 0.6094 0.3493 0.0481; C 0.6243 0.7004 0.7885; C 0.5711 0.9318 0.7821; C 0.5135 0.7300 0.8312; C 0.8580 0.2010 0.0784; C 0.8242 0.0562 0.7730; C 0.9734 0.1079 0.9369; C 0.7127 0.3153 0.7732; C 0.5461 0.8803 0.0772; C 0.8611 0.2115 0.9997; C 0.7539 0.0400 0.7909; C 0.6804 0.9414 0.1080; C 0.7391 0.8535 0.1227; C 0.8772 0.6560 0.8700; C 0.6730 0.4074 0.0220; C 0.5789 0.7993 0.8250; H 0.9634 0.8625 0.8949; H 0.6926 0.4416 0.8848; H 0.5228 0.8280 0.9498; H 0.9552 0.0436 0.1909; H 0.8690 0.0354 0.1848; H 0.9081 0.1923 0.2095; H 0.9066 0.9279 0.6454; H 0.9298 0.9190 0.7363; H 0.9222 0.0816 0.6935; H 0.8631 0.8181 0.1331; H 0.8778 0.8503 0.0427; H 0.8328 0.7012 0.0676; H 0.9311 0.2720 0.8722; H 0.9670 0.1388 0.8243; H 0.0164 0.2602 0.8695; H 0.6346 0.3517 0.6967; H 0.6097 0.3460 0.7844; H 0.6292 0.1925 0.7404; H 0.4988 0.7304 0.1421; H 0.5824 0.6978 0.1317; H 0.5265 0.6630 0.0623; H 0.8990 0.5497 0.9681; H 0.8629 0.4447 0.9017; H 0.8149 0.5644 0.9465; H 0.9818 0.6432 0.8865; H 0.9571 0.7064 0.8029; H 0.9489 0.5292 0.8225; H 0.8373 0.7174 0.7679; H 0.7791 0.6563 0.8266; H 0.8318 0.5378 0.7861; H 0.6442 0.6188 0.0319; H 0.6231 0.5480 0.9498; H 0.7044 0.5953 0.9700; H 0.7020 0.4881 0.1236; H 0.7673 0.4633 0.0677; H 0.7308 0.3194 0.1077; H 0.5908 0.4153 0.0893; H 0.6166 0.2457 0.0693; H 0.5728 0.3437 0.0055; H 0.6714 0.7476 0.7804; H 0.6027 0.6705 0.7378; H 0.6319 0.6067 0.8195; H 0.6183 0.9792 0.7747; H 0.5408 0.0060 0.8092; H 0.5483 0.9107 0.7309; H 0.5168 0.6388 0.8648; H 0.4956 0.6971 0.7794; H 0.4773 0.7991 0.8523; H 0.8535 0.3044 0.1014; H 0.8156 0.1402 0.0930; H 0.8360 0.1657 0.7647; H 0.8555 0.0182 0.8162; H 0.9827 0.1691 0.9840; H 0.0138 0.0361 0.9336; H 0.7451 0.2718 0.7349; H 0.7248 0.4246 0.7780; H 0.5565 0.9518 0.1203; H 0.5001 0.9143 0.0533; H 0.8192 0.2711 0.9811; H 0.9040 0.2713 0.9873; H 0.7233 0.0666 0.7450; H 0.7448 0.9315 0.8023; H 0.6451 0.9181 0.1477; H 0.6944 0.0502 0.1143; H 0.7598 0.8727 0.1754; H 0.7276 0.7434 0.1178"}, "gas": {"Y(C12H22NO2)3": {"search": "The learned potential OrbMol-v2 relaxed 72 shaken starts, with any groups turned, and no other isomer tried. DFT relaxed the shape that it has in the crystal's start, and the potential's lowest. The second ended lower, by 1.3 kJ/mol.", "ligand_atoms_at_bonding_distance": "Y has 3 N and 4 O", "dipole_D": 3.86, "structure_Å": "Y -0.108 0.118 0.418; O 3.249 -2.770 2.054; O -1.179 -2.033 -4.057; O -1.544 -1.545 0.268; O 1.790 1.273 0.552; O -1.728 1.385 -0.406; O 0.225 -0.822 2.734; N 1.252 -1.996 0.032; N 0.565 0.417 -1.906; N -0.703 1.713 2.197; C -0.531 -3.636 -0.143; C 2.581 1.746 -1.625; C -2.480 2.986 1.156; C 0.851 -3.241 -0.136; C 1.589 1.069 -2.414; C -1.597 2.686 2.235; C -1.637 -2.814 0.020; C 2.615 1.881 -0.246; C -2.507 2.362 -0.086; C 3.730 -2.640 3.381; C -1.068 -3.417 -4.353; C -0.053 -2.187 3.093; C 2.096 -4.556 -1.914; C 1.157 2.582 -4.392; C -0.677 4.754 3.374; C -3.780 -3.067 1.256; C -3.168 -4.834 -0.414; C -3.775 -2.530 -1.200; C 4.642 3.449 -0.494; C 4.365 2.024 1.541; C 2.787 3.935 1.117; C -2.601 3.273 -2.390; C -4.409 3.947 -0.791; C -4.304 1.588 -1.627; C 3.294 -1.526 1.352; C -0.133 -1.585 -3.195; C 1.813 -4.392 -0.412; C 1.773 1.257 -3.915; C -1.723 3.629 3.425; C 2.686 -1.703 -0.032; C -0.447 -0.145 -2.807; C 0.193 1.487 3.324; C 0.001 0.075 3.837; C -3.077 -3.340 -0.088; C 3.618 2.816 0.454; C -3.468 2.810 -1.202; H -0.710 -4.695 -0.322; H 3.346 2.265 -2.200; H -3.178 3.801 1.332; H 3.641 -3.624 3.861; H 3.137 -1.898 3.952; H 4.791 -2.321 3.398; H -1.906 -3.679 -5.012; H -1.121 -4.029 -3.430; H -0.114 -3.644 -4.870; H -1.127 -2.304 3.321; H 0.548 -2.468 3.975; H 0.221 -2.813 2.240; H 2.548 -3.647 -2.342; H 1.166 -4.753 -2.468; H 2.784 -5.396 -2.092; H 0.073 2.609 -4.203; H 1.319 2.723 -5.472; H 1.607 3.434 -3.860; H -0.811 5.454 4.212; H -0.770 5.320 2.434; H 0.349 4.359 3.419; H -3.317 -3.653 2.068; H -4.843 -3.351 1.193; H -3.716 -2.000 1.514; H -2.696 -5.453 0.365; H -2.695 -5.069 -1.380; H -4.227 -5.131 -0.480; H -3.273 -2.672 -2.172; H -3.756 -1.458 -0.962; H -4.824 -2.853 -1.299; H 5.327 4.092 0.082; H 4.159 4.077 -1.258; H 5.250 2.685 -1.004; H 5.021 2.698 2.117; H 4.993 1.237 1.093; H 3.657 1.547 2.235; H 3.446 4.612 1.685; H 2.041 3.508 1.802; H 2.252 4.528 0.358; H -1.997 4.154 -2.116; H -3.242 3.546 -3.244; H -1.918 2.471 -2.701; H -3.854 4.856 -0.511; H -5.053 3.657 0.054; H -5.065 4.204 -1.638; H -3.654 0.764 -1.951; H -4.971 1.858 -2.462; H -4.927 1.228 -0.792; H 4.347 -1.186 1.254; H 2.737 -0.756 1.920; H 0.848 -1.656 -3.713; H -0.084 -2.220 -2.292; H 2.747 -4.259 0.149; H 1.352 -5.317 -0.032; H 1.343 0.418 -4.479; H 2.854 1.261 -4.130; H -2.730 4.072 3.409; H -1.645 3.081 4.378; H 2.819 -0.751 -0.572; H 3.267 -2.461 -0.581; H -0.592 0.454 -3.722; H -1.413 -0.139 -2.277; H 0.066 2.180 4.171; H 1.235 1.592 2.966; H 0.716 -0.162 4.649; H -1.031 -0.068 4.214"}}}, "run_times": ["r²SCAN single point on a molecule, to choose its spin, in VASP (112 atoms): 109 s on 32 vCPUs (AMD EPYC).", "rev-vdW-DF2 relaxation of a crystal and its cell in VASP (448 atoms): 8,789 s on 32 vCPUs (Intel Xeon).", "single points on a crystal, up to r²SCAN+rVV10, in VASP (448 atoms): 3,149 s on 32 vCPUs (AMD EPYC).", "single points on a crystal, up to PBE0, in VASP (448 atoms): 15,253 s on 32 vCPUs (AMD EPYC).", "rev-vdW-DF2 single point on a molecule in its crystal's shape, in VASP (112 atoms): 206 s on 32 vCPUs (AMD EPYC).", "a search of a molecule's shapes, with the learned potential OrbMol-v2 (112 atoms): 728 s on 8 vCPUs (Intel Xeon).", "rev-vdW-DF2 relaxation of a molecule in VASP, 2 runs (112 atoms): 1,747 to 2,025 s each on 32 vCPUs (AMD EPYC).", "single points on a molecule, up to r²SCAN+rVV10, in VASP (112 atoms): 939 s on 32 vCPUs (AMD EPYC).", "single points on a molecule, up to PBE0, in VASP (112 atoms): 713 s on 32 vCPUs (Intel Xeon)."]}